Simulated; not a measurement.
{"formula": "V2CuAl", "space_group": "I4/mmm", "property": "optical response and colour of a metal", "method": {"name": "r²SCAN", "program": "dft", "known_error": "In our tests on 21 metals, its reflectance near 633 nm missed the measured one by 4 percentage points in the median, but by 19 to 28 in copper, TiN and AuAl₂, and in an earlier test by 38 in VN."}, "notes": ["The spectrum is that of independent particles, without local fields or spin–orbit coupling. The free electrons' damping isn't calculated, but taken as 0.1 eV. The transitions between bands are smeared by 0.1 eV, and their lifetimes, which would smooth peaks and dips, are left out.", "A reflectance is a flat surface's at normal incidence, and the colour is that of its mirror reflection in daylight. They and ε are means over polarisations. The film is free-standing and has that mean ε, and the sunlight is AM1.5G. The sphere is far smaller than the wavelength, and a value for a range is a mean over photon energy.", "r²SCAN puts the filled d bands of Cu too high, so any transitions from them begin too low, in a true metal by some tenths of an eV. These are the figures of the magnetic order that is given, and can change much with that order. The plasma energy and colour can be far off if the moments are false.", "The lowest plasmon is taken as the first energy at which ε₁ rises through zero with an ε₂ under 2, or under 5 if that zero is sharp. The strongest peak of energy loss can lie far higher. Over 8 eV ε₁ often grazes zero, so the plasmon can be many eV wide, and another zero could have counted. Its energy hasn't been tested against measurement.", "The remaining notes are on the crystal's structure and ground state.", "r²SCAN can give a metal moments that are too large, or that the real one lacks, and can choose the wrong order."], "values": {"unscreened_plasma_energy_of_free_electrons_eV": 3.68, "least_unscreened_plasma_energy_over_polarisations_eV": 3.34, "polarisation_of_plasmon_and_onset": "across c", "lowest_plasmon_eV": 17.52, "interband_onset_eV": null, "reflectance_percent": {"450 nm": 58, "550 nm": 53, "633 nm": 53, "650 nm": 52}, "permittivity_at_633_nm": {"ε1": 16, "ε2": 26}, "interband_ε2": {"0.5 eV": 41, "0.75 eV": 24, "1 eV": 19, "1.25 eV": 19, "1.5 eV": 15, "2 eV": 26, "3 eV": 23, "5 eV": 7.3}, "colour_CIELAB": {"L*": 78, "a*": 1, "b*": -4, "C*": 4}, "sunlight_absorbed_by_an_opaque_piece_percent": 47, "daylight_through_a_10_nm_film_percent": 16, "width_of_hyperbolic_range_eV": 0.0, "absorption_of_a_small_sphere_in_water_um2_per_um3": {"400 to 700 nm": 8.9, "700 to 1350 nm": 4.7}, "mean_interband_ε2_from_800_to_2500_nm": 22}, "structure": {"cell": {"a": 3.599, "c": 8.298}, "sites": [["V", "4d", 0, 0.5, 0.25], ["Cu", "2a", 0, 0, 0], ["Al", "2b", 0, 0, 0.5]], "relaxed_in": "r²SCAN", "starting_structure": "a calculated one from the Alexandria database"}, "ground_state": {"method": "r²SCAN", "program": "dft", "energy_above_hull_meV_per_atom": 13, "magnetic_order": "antiferromagnetic"}, "notes_on_the_results": {"notes": ["The free electrons' plasma energy is 3.68 eV (3.8 across c and 3.3 along c). The plasmon is given for light polarised across c, where the crystal conducts best. That polarisation's ε₁ first rises through zero at 0.82 eV, but with an ε₂ of 27 that is too damped to count as a plasmon. The lowest zero that is sharp, or has little loss, is the plasmon at 17.52 eV.", "Up to 8 eV, the mean ε₂ of the transitions between bands has local peaks of 43 at 0.5 eV, 28 at 2.6 eV and 9.5 at 5.6 eV. For light polarised across c, the ε₂ of the transitions between bands is already over 1 at 0.3 eV, the lowest energy that is looked at, so no onset is given. A clear window, in which it stays under 1 just above the plasmon, is looked for only where the plasmon lies under 5 eV.", "Between 0.5 and 5 eV, a small sphere of it in water absorbs with its most prominent peak at 1.40 eV, where its cross-section for each volume is 5.2 μm² per μm³ and ε is 8.9 + 19i for the polarisation that absorbs most. By 5 eV that cross-section has risen further, to 60. The sphere's plasmon needs ε₁ near −3.5 and a small ε₂.", "From 4.55 eV to 5.28 eV, ε₁ is negative for one polarisation and positive for another, and that is the widest of several such stretches. But to count as hyperbolic it has to be larger in size than ε₂ in both, and no such range is 0.05 eV wide. Within that stretch it comes nearest at 4.95 eV, where ε is −2.0 + 8.2i across c and 1.4 + 5.9i along c."]}, "run_times": {"this_property": ["r²SCAN single point with independent-particle optics (4 atoms, 4,000 k-points, 53 bands, k·p interpolation between the k-points, spin-polarised): 4.4 min on 4 vCPUs (Intel Xeon)."]}}